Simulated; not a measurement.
{"formula": "Y3SbSe2", "space_group": "Immm", "property": "electric field gradients and quadrupole couplings", "method": {"name": "r²SCAN+rVV10", "program": "dft", "known_error": "In our tests on 74 crystals, 83 quadrupole couplings of various elements lay typically 10% from the measured ones, and within 25% four times in five, though small ones can be far off."}, "notes": ["The gradients are for atoms at rest. Vzz is the tensor's principal value of largest size. A coupling is the size of eQVzz/h, for the isotope's tabulated quadrupole moment Q (Stone, IAEA, INDC(NDS)-0833, 2021). A site's number counts its element's sites in the structure's order.", "Spin–orbit coupling is left out, which can move the gradients at and beside Sb. In our tests it moved some heavy elements' by next to nothing, and Bi's in Bi₂Se₃ by over half."], "caution": "Some of these results are doubtful; see the notes after them.", "structure": {"cell": {"a": 4.168, "b": 5.913, "c": 12.475}, "sites": [["Y", "2a", 0, 0, 0], ["Y", "4i", 0, 0, 0.3263], ["Sb", "2d", 0.5, 0, 0.5], ["Se", "4j", 0.5, 0, 0.165]], "relaxed_in": "r²SCAN+rVV10", "starting_structure": "a calculated one from the Alexandria database"}, "values": {"sites": {"Y1": {"Vzz_1e21_V_per_m2": -6.24, "asymmetry": 0.02}, "Y2": {"Vzz_1e21_V_per_m2": 3.78, "asymmetry": 0.11}, "Sb": {"Vzz_1e21_V_per_m2": 1.43, "asymmetry": 0.02, "Vzz_axis": "along c", "isotope": "121Sb", "quadrupole_coupling_size_MHz": 18.8, "highest_NQR_line_MHz": 5.63}, "Se": {"Vzz_1e21_V_per_m2": -1.27, "asymmetry": 0.46}}}, "ground_state": {"method": "r²SCAN+rVV10", "program": "dft", "energy_above_hull_meV_per_atom": 7, "magnetic_order": "none"}, "notes_on_the_results": {"notes": ["At Sb, a coarser mesh of k-points changes the gradient by 13%.", "By Löwdin's projections, Sb's p orbital along the axis of Vzz holds 1.34 electrons, and the two across it 1.33 each on average. These counts move charge from anions to cations, so they compare only between sites with like neighbours, and to about 0.03 electron. In our tests an imbalance of under 0.2 electron followed the gradient poorly.", "At Y1, Y2 and Se, a coarser mesh of k-points may change the gradient by up to a quarter, or by 0.04 × 10²¹ V/m² where it is small."]}, "run_times": {"this_property": ["r²SCAN+rVV10 single point with electric field gradients, 2 runs (6 atoms): 10 s (1,125 k-points) and 16 s (2,560 k-points) on 16 vCPUs (AMD EPYC).", "r²SCAN+rVV10 single point (6 atoms, 560 k-points): 30 s on 4 vCPUs (AMD EPYC).", "Together these used 8.9 vCPU-minutes."]}}